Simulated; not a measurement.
{"material": "amorphous SiO₂/largely crystalline HfO₂ with an oxide layer of 50% Nb and 50% Ta", "family": "dipole layers between amorphous silica and largely crystalline hafnia", "design": {"dopant": "Nb", "codopant": "Ta", "share": 50}, "added_cations_1e14_per_cm2": {"Nb": 3.63, "Ta": 3.63}, "method": "Learned potentials made this structure. NEP89 quenched the two films, and PET-MAD relaxed them, and then, with every mass set to 25 u, melted the middle of the stack at 5000 K, held it at 3200 K for 4.5 ps, cooled it to 1400 K in 9 ps and then to 100 K, and relaxed it. r²SCAN at 500 eV (PAW, Γ point, dipole correction) then relaxed it for up to 12 steps, towards 0.12 eV/Å. Atoms tagged 0 stayed where the potentials put them, and those tagged 2 moved as one body. The undoped stacks' and crystalline oxides' values were calculated beforehand in the DFT code, with the same PAW files. A threshold shift is the vacuum step of a blank, which is the same stack with a layer of HfO₂, less this stack's.", "check_against_measurements": "This method missed its check: for six elements, differences between mean shifts were 0.32 V off, where 0.25 was allowed and predicting no change gives 0.44. That supports a large change's direction, and not its size. The other quantities are unchecked. No measured shift was compared for Nb.", "limits": "There is no silicon channel, gate metal or fixed charge, and the layer was put at the interface by hand. The potentials have no explicit long-range electrostatics. PET-MAD's energies favour large dipoles more than r²SCAN's do, so it probably exaggerates differences between layers. The slab's free faces can set its gap. The melt's height is fixed by an assumed volume for each oxide, which the added thickness mostly repeats.", "note": "This is one small glass. Its step scatters from glass to glass by 0.6 to 1.2 V, depending on the layer, so only the mean of many is a prediction. A state's shares are as the DFT code divides it among the atoms, and another division would give other shares.", "zero_of_the_shifts": "The blank only adds HfO₂ to HfO₂, which should shift nothing, yet its vacuum step lies 0.26 ± 0.05 V from that of the stack with no layer, for an unknown cause. So the zero of these shifts is unsure by about that much, and those from the blank were mostly more negative than the measured ones. This layer's mean shift is negative from the blank and positive from the stack with no layer, so the calculation doesn't show which way it moves a threshold.", "threshold_shift_of_all_cells_V": {"mean": -0.201, "standard_error": 0.067, "cells": 128, "mean_from_the_stack_with_no_layer": 0.063}, "r2SCAN": {"vacuum_step_hafnia_less_silica_eV": -1.024, "slab_gap_eV": 3.58, "highest_filled_state_shares": {"Si": 0.0, "O": 0.95, "Hf": 0.04, "Ta": 0.0, "Nb": 0.0}, "lowest_empty_state_shares": {"Si": 0.0, "O": 0.32, "Hf": 0.05, "Ta": 0.02, "Nb": 0.61}, "threshold_shift_V": -0.456, "largest_force_left_eV_per_angstrom": 0.103, "dopants": {"Nb": {"effective_coordination_number": 4.63, "oxygen_bond_angstrom": 1.923, "share_of_its_oxygens_on_Si": 0.17, "share_of_its_oxygens_on_Hf": 0.67}, "Ta": {"effective_coordination_number": 5.05, "oxygen_bond_angstrom": 1.918, "share_of_its_oxygens_on_Si": 0.2, "share_of_its_oxygens_on_Hf": 0.8}}, "Si_O_Si_bridges": 43, "oxygens_on_one_Si": 10, "O_O_bonds": 0}, "structure_from_the_learned_potentials": {"cell_angstrom": [10.5, 10.5, 30.0], "elements": "Si O Si O O O O O O Si O O Si O O O Si O O O Si O O O Si O O O O O Si O Si Si Si Si Si Si O O O O O Si Si O O O Si O O Si O Si Si O O Si O Si O O O O Si O O O O O Si O O Hf O O O O O O O O Hf Hf O Hf O O Hf O O O O O O O O O Hf Hf Hf Hf Hf Hf Hf O Hf O O O O O Hf Hf Hf Hf O O O Hf O O O Hf O O O Hf O O O O O Hf Hf O O O O Hf O Hf O O O O Ta Nb Ta O O Nb O O O O O O O Nb O O O O O Ta O O Nb O O Ta", "tags": "0010100110000100011111110000010100001110001101101101011001100100011011102112212211121121212121122212121112211112112122112222112222121221121212211111111111111111111111111111", "positions_angstrom": [[4.132, 8.754, 6.053], [2.688, 8.373, 5.351], [1.638, 1.026, 12.308], [7.721, 10.191, 6.414], [7.252, 9.861, 14.706], [3.812, 10.216, 6.66], [1.936, 1.716, 6.171], [3.53, 4.737, 11.716], [4.147, 8.359, 12.478], [5.612, 3.394, 6.764], [0.353, 2.418, 8.261], [10.269, 0.332, 6.767], [8.254, 7.881, 8.588], [9.285, 2.664, 10.437], [8.756, 3.938, 8.023], [3.432, 5.638, 8.471], [9.342, 2.672, 8.854], [1.775, 3.225, 10.298], [9.022, 8.63, 12.682], [4.112, 2.539, 10.391], [4.705, 8.13, 10.975], [6.036, 4.114, 10.871], [8.1, 0.344, 11.454], [1.502, 6.398, 10.234], [0.407, 1.832, 6.722], [3.043, 1.366, 8.44], [9.001, 9.326, 8.571], [4.945, 4.82, 6.341], [0.233, 7.231, 5.672], [2.257, 0.703, 10.827], [9.237, 6.753, 6.111], [3.53, 8.002, 9.834], [8.638, 3.799, 6.396], [2.546, 6.866, 9.096], [3.883, 5.871, 6.916], [1.753, 7.31, 6.198], [0.86, 6.319, 11.736], [6.454, 0.315, 11.36], [5.783, 9.394, 10.807], [9.83, 2.774, 5.895], [2.514, 5.866, 6.021], [5.71, 3.415, 8.369], [8.525, 2.592, 12.786], [8.612, 2.948, 14.34], [7.04, 8.724, 6.195], [10.162, 3.243, 14.752], [10.389, 1.627, 17.418], [8.46, 1.379, 8.376], [5.595, 2.886, 9.909], [0.034, 1.028, 12.129], [4.424, 7.41, 6.941], [8.543, 7.427, 11.688], [5.634, 8.903, 5.39], [5.099, 5.162, 11.689], [9.107, 1.606, 11.669], [9.16, 6.843, 7.734], [8.917, 5.226, 5.683], [2.718, 1.939, 9.89], [8.029, 7.588, 10.154], [3.354, 1.25, 6.872], [6.888, 8.104, 7.716], [9.774, 6.409, 11.571], [7.098, 3.296, 6.099], [4.581, 2.198, 6.36], [8.854, 0.055, 7.526], [2.199, 2.511, 12.757], [6.314, 1.477, 10.212], [1.863, 7.658, 7.818], [7.337, 6.755, 12.535], [5.294, 6.606, 10.984], [2.202, 3.816, 11.769], [8.114, 7.74, 5.448], [9.083, 1.531, 24.595], [4.576, 4.502, 15.206], [5.447, 6.859, 18.776], [6.274, 1.529, 24.645], [9.084, 5.034, 24.592], [4.988, 4.273, 17.113], [1.344, 3.28, 22.833], [3.84, 8.53, 24.596], [7.69, 10.336, 18.998], [1.126, 3.956, 17.113], [2.698, 8.6, 13.693], [10.378, 10.278, 24.222], [5.057, 1.572, 19.936], [3.71, 3.259, 20.519], [3.834, 1.536, 24.591], [2.657, 9.956, 18.918], [7.712, 1.531, 23.122], [8.366, 7.188, 15.032], [3.875, 6.779, 22.636], [10.441, 9.885, 18.875], [9.09, 8.532, 24.596], [2.675, 7.018, 19.09], [5.877, 0.708, 12.845], [3.831, 5.034, 24.596], [6.273, 5.029, 24.646], [3.869, 3.287, 22.636], [0.279, 10.241, 16.857], [5.128, 6.78, 24.222], [9.245, 6.852, 17.156], [2.463, 5.032, 23.12], [8.753, 3.26, 20.532], [9.149, 6.973, 20.47], [6.298, 5.045, 18.292], [6.594, 3.281, 22.832], [10.381, 6.78, 24.217], [10.254, 1.749, 20.163], [2.253, 0.444, 16.44], [7.869, 1.45, 21.003], [10.471, 8.508, 20.841], [9.12, 3.279, 22.638], [4.042, 6.583, 20.409], [6.448, 8.568, 19.281], [7.711, 5.031, 23.122], [9.269, 10.349, 20.46], [9.123, 10.279, 22.638], [1.025, 5.031, 24.643], [2.758, 5.007, 21.034], [3.882, 10.266, 20.472], [1.024, 1.53, 24.649], [6.28, 8.532, 24.647], [6.598, 10.28, 22.83], [5.124, 3.281, 24.22], [2.661, 4.769, 14.849], [3.285, 8.346, 15.57], [6.599, 6.782, 22.835], [5.131, 10.279, 24.22], [1.348, 10.281, 22.834], [3.874, 10.277, 22.639], [7.896, 8.596, 20.953], [9.124, 6.782, 22.636], [1.506, 8.651, 17.312], [2.467, 8.532, 23.122], [2.46, 1.531, 23.122], [2.814, 1.429, 21.102], [5.095, 4.711, 20.04], [1.35, 6.782, 22.828], [8.12, 5.163, 20.954], [10.374, 3.279, 24.222], [5.089, 9.845, 18.38], [7.716, 8.531, 23.123], [1.031, 8.529, 24.645], [2.558, 8.648, 21.004], [5.114, 8.531, 20.739], [5.47, 5.11, 13.281], [0.897, 4.52, 15.436], [8.853, 9.105, 14.567], [0.666, 2.766, 18.668], [2.479, 2.869, 19.015], [10.48, 6.944, 18.847], [6.542, 1.386, 18.749], [7.882, 4.4, 14.477], [7.922, 5.383, 17.17], [7.287, 3.178, 19.019], [7.996, 7.304, 18.826], [1.063, 4.816, 12.342], [10.232, 10.302, 14.859], [0.132, 6.131, 15.786], [3.403, 9.659, 16.954], [1.426, 7.378, 12.811], [7.775, 1.863, 15.142], [5.068, 2.665, 14.679], [4.737, 10.449, 15.616], [5.681, 6.233, 15.459], [1.364, 8.4, 19.348], [6.153, 1.516, 17.049], [2.124, 10.41, 13.336], [5.979, 1.043, 14.799], [10.104, 4.158, 19.345], [9.242, 8.819, 16.604], [7.084, 6.034, 14.268]]}, "structure_after_r2SCAN": {"cell_angstrom": [10.5, 10.5, 30.0], "elements": "Si O Si O O O O O O Si O O Si O O O Si O O O Si O O O Si O O O O O Si O Si Si Si Si Si Si O O O O O Si Si O O O Si O O Si O Si Si O O Si O Si O O O O Si O O O O O Si O O Hf O O O O O O O O Hf Hf O Hf O O Hf O O O O O O O O O Hf Hf Hf Hf Hf Hf Hf O Hf O O O O O Hf Hf Hf Hf O O O Hf O O O Hf O O O Hf O O O O O Hf Hf O O O O Hf O Hf O O O O Ta Nb Ta O O Nb O O O O O O O Nb O O O O O Ta O O Nb O O Ta", "tags": "0010100110000100011111110000010100001110001101101101011001100100011011102112212211121121212121122212121112211112112122112222112222121221121212211111111111111111111111111111", "positions_angstrom": [[4.132, 8.754, 6.053], [2.688, 8.373, 5.351], [1.578, 1.025, 12.284], [7.721, 10.191, 6.414], [7.087, 9.724, 14.668], [3.812, 10.216, 6.66], [1.936, 1.716, 6.171], [3.496, 4.742, 11.644], [4.177, 8.362, 12.43], [5.612, 3.394, 6.764], [0.353, 2.418, 8.261], [10.269, 0.332, 6.767], [8.254, 7.881, 8.588], [9.291, 2.667, 10.431], [8.756, 3.938, 8.023], [3.432, 5.638, 8.471], [9.342, 2.672, 8.854], [1.771, 3.239, 10.264], [8.88, 8.545, 12.623], [4.102, 2.496, 10.406], [4.71, 8.114, 10.923], [6.019, 4.08, 10.86], [8.097, 0.291, 11.347], [1.497, 6.364, 10.207], [0.407, 1.832, 6.722], [3.043, 1.366, 8.44], [9.001, 9.326, 8.571], [4.945, 4.82, 6.341], [0.233, 7.231, 5.672], [2.175, 0.708, 10.793], [9.237, 6.753, 6.111], [3.512, 8.011, 9.814], [8.638, 3.799, 6.396], [2.546, 6.866, 9.096], [3.883, 5.871, 6.916], [1.753, 7.31, 6.198], [0.845, 6.306, 11.697], [6.452, 0.268, 11.269], [5.792, 9.352, 10.707], [9.83, 2.774, 5.895], [2.514, 5.866, 6.021], [5.71, 3.415, 8.369], [8.34, 2.53, 12.693], [8.515, 2.824, 14.256], [7.04, 8.724, 6.195], [10.086, 3.11, 14.563], [10.212, 1.552, 17.238], [8.46, 1.379, 8.376], [5.575, 2.857, 9.894], [-0.026, 1.046, 12.143], [4.424, 7.41, 6.941], [8.487, 7.306, 11.653], [5.634, 8.903, 5.39], [5.071, 5.142, 11.637], [9.053, 1.577, 11.623], [9.16, 6.843, 7.734], [8.917, 5.226, 5.683], [2.697, 1.935, 9.882], [7.99, 7.537, 10.128], [3.354, 1.25, 6.872], [6.888, 8.104, 7.716], [9.767, 6.358, 11.509], [7.098, 3.296, 6.099], [4.581, 2.198, 6.36], [8.854, 0.055, 7.526], [2.162, 2.505, 12.724], [6.299, 1.443, 10.138], [1.863, 7.658, 7.818], [7.332, 6.532, 12.472], [5.269, 6.581, 10.93], [2.183, 3.811, 11.741], [8.114, 7.74, 5.448], [8.903, 1.442, 24.405], [4.483, 4.385, 15.132], [5.401, 6.716, 18.682], [6.094, 1.44, 24.456], [8.904, 4.945, 24.403], [4.864, 4.076, 17.03], [1.164, 3.191, 22.644], [3.659, 8.441, 24.406], [7.561, 10.244, 18.819], [0.941, 3.881, 16.91], [2.698, 8.595, 13.611], [10.198, 10.189, 24.032], [4.878, 1.475, 19.741], [3.525, 3.165, 20.334], [3.654, 1.447, 24.401], [2.532, 9.879, 18.749], [7.531, 1.442, 22.932], [8.245, 7.109, 14.966], [3.695, 6.69, 22.447], [10.344, 9.813, 18.714], [8.91, 8.443, 24.406], [2.6, 6.958, 18.895], [5.856, 0.633, 12.74], [3.651, 4.945, 24.407], [6.093, 4.94, 24.457], [3.689, 3.198, 22.446], [0.185, 10.184, 16.693], [4.948, 6.692, 24.032], [9.167, 6.742, 17.007], [2.283, 4.943, 22.93], [8.582, 3.169, 20.348], [9.009, 6.883, 20.279], [6.18, 4.886, 18.17], [6.414, 3.192, 22.643], [10.201, 6.692, 24.028], [10.072, 1.669, 19.963], [2.142, 0.389, 16.301], [7.692, 1.354, 20.808], [10.304, 8.416, 20.661], [8.94, 3.19, 22.449], [3.913, 6.473, 20.235], [6.314, 8.466, 19.127], [7.531, 4.942, 22.932], [9.126, 10.262, 20.273], [8.943, 10.19, 22.448], [0.844, 4.942, 24.454], [2.584, 4.921, 20.835], [3.732, 10.191, 20.307], [0.844, 1.441, 24.46], [6.1, 8.443, 24.458], [6.417, 10.191, 22.64], [4.943, 3.192, 24.03], [2.596, 4.672, 14.743], [3.221, 8.233, 15.47], [6.419, 6.693, 22.646], [4.951, 10.19, 24.03], [1.167, 10.192, 22.644], [3.694, 10.188, 22.449], [7.72, 8.489, 20.784], [8.944, 6.693, 22.446], [1.408, 8.573, 17.138], [2.286, 8.443, 22.932], [2.28, 1.442, 22.933], [2.639, 1.337, 20.912], [4.937, 4.582, 19.891], [1.17, 6.694, 22.638], [7.929, 5.081, 20.742], [10.194, 3.19, 24.032], [4.984, 9.765, 18.216], [7.536, 8.442, 22.933], [0.851, 8.44, 24.455], [2.373, 8.581, 20.821], [4.943, 8.443, 20.563], [5.38, 5.088, 13.238], [0.793, 4.436, 15.214], [8.716, 9.028, 14.498], [0.485, 2.716, 18.465], [2.294, 2.776, 18.825], [10.402, 6.817, 18.691], [6.38, 1.254, 18.579], [7.781, 4.262, 14.501], [7.838, 5.289, 17.103], [7.13, 3.05, 18.839], [7.951, 7.341, 18.616], [1.054, 4.814, 12.346], [10.094, 10.244, 14.722], [0.013, 6.035, 15.56], [3.284, 9.589, 16.822], [1.414, 7.391, 12.736], [7.715, 1.708, 15.05], [5.023, 2.591, 14.534], [4.564, 10.384, 15.44], [5.61, 6.086, 15.458], [1.236, 8.31, 19.176], [6.028, 1.382, 16.867], [2.079, 10.398, 13.29], [5.888, 0.945, 14.693], [9.923, 4.096, 19.171], [9.189, 8.727, 16.473], [7.003, 5.896, 14.243]]}, "run_times": ["melt and quench of 2 cells with the learned potential PET-MAD, 64 runs (172 atoms): 2,566 to 5,999 s each on 4 vCPUs (AMD EPYC, Intel Xeon).", "r²SCAN relaxation, 128 runs (172 atoms): 135 to 1,030 s each on 16 vCPUs (AMD EPYC, Intel Xeon).", "HSE06 single point, 4 runs (172 atoms): 442 to 1,088 s each on 16 vCPUs (AMD EPYC, Intel Xeon)."]}